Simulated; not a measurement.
{"formula": "Si2ON2", "space_group": "Cmc2_1", "property": "a dopant's or impurity's charge states, levels and formation energy", "of": {"defect": "Gd on Si's site"}, "series": ["Guests on Si's site in Si2ON2 (Cmc2_1)", "Gd on Si's site in different crystals"], "results": {"r²SCAN": {"method": {"name": "r²SCAN supercell at one k-point, searched from several starting structures in PBEsol, corrected for its size, and set against HSE06's band edges, with the energies of the states that are stable or nearly so from a larger supercell of 160 atoms, with the 4f electrons of Gd held in the core, as many as Gd³⁺ has", "program": "VASP 6.6.1 for the supercells and the alignment of the band edges, and our DFT code for the host's permittivities, gap in HSE06 and competing phases, with our own scripts for the search, the relaxations and the size correction", "known_error": "As it's run here, 23 levels of single acceptors were 0.20 eV from measured ones on average, or 48% of their mean depth, and mostly too deep. It gave no value for 1 more, which may be the harder ones. The tests of the method as it's run here weren't blind: the calculation, and our rules for which values count, were refined after results on those cases had been seen, though nothing was fitted to them. With earlier builds and no larger supercell, a blind test missed our pass mark on 15 acceptors, whose depths were 0.20 eV from measured ones on average (75% of the mean depth), and mostly too large. Any level at which the 4f shell of Gd gains or loses an electron is missing, and so is any charge that needs one. Localised holes have come out as much as 0.8 eV too deep, which for Zn in Ga₂O₃ was 108% of the measured depth. Formation energies were checked only for 8 interstitial 3d metals in Si, and were 0.43 eV (16%) from measured ones on average, and mostly too low.", "formation_energies": "They are VASP's, all raised by 0.15 eV, which is our DFT code's difference from it on single points at a charge of −1, each with its own elements. That is because VASP's PAW files here are lighter."}, "values": {"host_band_gap_in_HSE06_eV": 6.62, "stable_charges": [3, 0, -1], "transition_levels": [{"charges": "+3/0", "above_valence_band_eV": null, "below_conduction_band_eV": null}, {"charges": "0/-1", "rests_on": "the carrier's orbital in the distorted cell without it, which avoids self-interaction", "above_valence_band_eV": 1.68, "below_conduction_band_eV": 4.93, "kind": "hole localised at the defect"}], "formation_energy_with_fermi_level_at_valence_band_top_eV": {"+3": 4.23, "+2": 5.31, "+1": 5.83, "0": 5.69, "-1": 7.37}, "formation_energy_with_fermi_level_in_mid_gap_eV": 4.07, "growth_for_these_energies": {"favours_the_defect": "most", "chemical_potentials_from_elements_at_0_K_eV": {"Gd": -3.93, "Si": -1.6}, "in_equilibrium_with": ["N₂ gas at 1000 K and 1 bar", "solid Si₃N₄ from the Materials Project", "solid Gd₂SiO₅ from the Materials Project"]}, "unpaired_electrons_outside_4f_shells": {"+3": 0, "0": 1, "-1": 0}, "capture_of_a_carrier": {"charge_before": 0, "captures": "electron", "zero_phonon_line_eV": 4.93, "relaxation_energy_eV": 1.32, "mean_phonon_energy_meV": 77, "huang_rhys_factor": null, "classical_barrier_to_nonradiative_capture_eV": 2.46, "emission_peak_if_radiative_eV": 3.61, "emission_width_at_300_K_eV": 0.79}}, "bader_charges": {"method": "Bader's partition of r²SCAN's density in our DFT code, on VASP's structures and spins, in units of e. They are usually much smaller than formal charges.", "by_the_cell's_charge": {"+3": {"guest": 2.12, "atom_that_it_replaces": 3.26, "nearest_neighbours": [{"element": "O", "count": 2, "mean_charge": -1.6, "in_the_perfect_crystal": -1.7}, {"element": "N", "count": 2, "mean_charge": -2.31, "in_the_perfect_crystal": -2.41}]}, "−1": {"guest": 2.04, "atom_that_it_replaces": 3.26, "nearest_neighbours": [{"element": "O", "count": 1, "mean_charge": -1.57, "in_the_perfect_crystal": -1.7}, {"element": "N", "count": 3, "mean_charge": -2.29, "in_the_perfect_crystal": -2.41}]}}}, "second_code": {"method": "Our DFT code repeated the stable states in r²SCAN as single points on VASP's structures and spins, with its own PAW files and its own energies of the elements. It then searched each for a lower electronic state, with the spin free and the atoms held. The structures, the band edges, any change in a larger supercell and any hydrogen-like estimate are taken from the first calculation, so those aren't checked. For a localised carrier only the closed shell at its structure was repeated, since its energy is taken from that.", "levels_above_valence_band": {"(0/−1)": {"VASP_eV": 1.68, "dft_eV": 1.65, "difference_as_percent_of_the_gap": -0.5}}, "formation_energy_from_the_elements_in_mid_gap": {"VASP_eV": 1.59, "dft_eV": 1.74, "difference_as_percent": 9.5}, "search_by_charge": {"+3": "It found no state more than 0.05 eV lower.", "−1": "It found no state more than 0.05 eV lower."}}}, "HSE06": {"method": {"name": "HSE06 supercell at one k-point, with the atoms relaxed from where r²SCAN left them after a search in PBEsol, and also from where the other hybrid did, and corrected for its size, with r²SCAN's changes of energy in a larger supercell of 160 atoms, with the 4f electrons of Gd held in the core, as many as Gd³⁺ has", "program": "Our DFT code, after the semilocal runs in VASP 6.6.1, with our own scripts for the search, the relaxations and the size correction", "known_error": "As it's run here, 22 levels of single acceptors were 0.12 eV from measured ones on average, or 29% of their mean depth. It gave no value for 2 more, which may be the harder ones. The tests of the method as it's run here weren't blind: the calculation, and our rules for which values count, were refined after results on those cases had been seen, though nothing was fitted to them. Any level at which the 4f shell of Gd gains or loses an electron is missing, and so is any charge that needs one. It usually binds a localised hole less deeply than the study in r²SCAN does."}, "values": {"host_band_gap_eV": 6.6, "stable_charges": [3, 0, -1], "transition_levels": [{"charges": "+3/0", "above_valence_band_eV": 0.71, "below_conduction_band_eV": 5.88}, {"charges": "0/-1", "above_valence_band_eV": 1.06, "below_conduction_band_eV": 5.53}], "capture_of_a_carrier": {"charge_before": 0, "captures": "electron", "zero_phonon_line_eV": 5.53, "relaxation_energy_eV": 1.51, "mean_phonon_energy_meV": 78, "huang_rhys_factor": null, "classical_barrier_to_nonradiative_capture_eV": 2.7, "emission_peak_if_radiative_eV": 4.03, "emission_width_at_300_K_eV": 0.85}}}, "DD-RSH-CAM": {"method": {"name": "DD-RSH-CAM supercell at one k-point, with the atoms relaxed from where r²SCAN left them after a search in PBEsol, and also from where the other hybrid did, and corrected for its size, with r²SCAN's changes of energy in a larger supercell of 160 atoms, with the 4f electrons of Gd held in the core, as many as Gd³⁺ has", "program": "Our DFT code, after the semilocal runs in VASP 6.6.1, with our own scripts for the search, the relaxations and the size correction", "known_error": "As it's run here, 20 levels of single acceptors were 0.53 eV from measured ones on average, or 122% of their mean depth, and mostly too deep. We count that as a miss. It gave no value for 4 more, which may be the harder ones. The tests of the method as it's run here weren't blind: the calculation, and our rules for which values count, were refined after results on those cases had been seen, though nothing was fitted to them. Any level at which the 4f shell of Gd gains or loses an electron is missing, and so is any charge that needs one. Localised holes have come out over 1 eV too deep, which for Li in MgO is over 150% of the measured depth."}, "values": {"host_band_gap_eV": 8.13, "stable_charges": [3, 0, -1], "transition_levels": [{"charges": "+3/0", "above_valence_band_eV": 1.62, "below_conduction_band_eV": 6.51}, {"charges": "0/-1", "above_valence_band_eV": 2.18, "below_conduction_band_eV": 5.95}], "capture_of_a_carrier": {"charge_before": 0, "captures": "electron", "zero_phonon_line_eV": 5.95, "relaxation_energy_eV": 1.54, "mean_phonon_energy_meV": 82, "huang_rhys_factor": null, "classical_barrier_to_nonradiative_capture_eV": 3.17, "emission_peak_if_radiative_eV": 4.41, "emission_width_at_300_K_eV": 0.87}}}}, "agreement": "The functionals r²SCAN, HSE06 and DD-RSH-CAM agree that this defect can turn positive (a donor level) or negative (an acceptor level), and that it is stable at a charge of +3, 0 and −1. A level counts here however deep it is, and needn't dope the crystal. Of the levels that can be compared, (0/−1) differs most: r²SCAN, HSE06 and DD-RSH-CAM put it 25%, 16% and 27% of the way up their gaps, and differ by 11% of the gap. Levels that aren't settled in r²SCAN are left out of this comparison, and may differ more. These results aren't independent: the hybrids start from r²SCAN's structures and spins, or from each other's, and try no other charge, and r²SCAN takes HSE06's band edges.", "formation_energy_from_the_elements_in_mid_gap": {"about": "The guest comes from its element at 0 K, and any atom that it replaces returns to its own, so no compound limits their chemical potentials. The Fermi level is in the middle of HSE06's gap, and each method has its own lowest charge there. The elements have r²SCAN's structures and magnetic orders in each method, but for weak moments and moves worth under 0.05 eV, and any change that r²SCAN found in a larger supercell is added in each. Unless it's noted otherwise, the r²SCAN and rev-vdW-DF2 values are VASP's, shifted by our DFT code's difference from it on single points in r²SCAN. The HSE06 value comes from the same code and supercells as its levels, with no dispersion forces. The rev-vdW-DF2 value comes from single points in VASP on r²SCAN's structures and spins, at each charge within 0.5 eV of the lowest in r²SCAN. HSE06's and rev-vdW-DF2's formation energies haven't been checked against measurements. The 4f electrons of Gd are held in the core, in the metal too, which may move all these values alike by some tenths of an eV.", "r²SCAN": {"program": "VASP, shifted towards our DFT code", "charge": -1, "energy_eV": 1.74}, "HSE06": {"program": "our DFT code", "charge": -1, "energy_eV": 1.86, "by_charge_with_fermi_level_at_valence_band_top_eV": {"+3": 1.95, "0": 4.1, "−1": 5.16}}, "rev-vdW-DF2": {"program": "VASP, shifted towards our DFT code", "charge": -1, "energy_eV": 1.58}, "agreement": {"on_the_sign": "they agree", "spread_eV": 0.28, "spread_as_percent_of_the_mean_size": 16}}, "explaining_quantities": {"about": "These are for the first supercell, and the charges that came out stable, except those whose energy is only an estimate. Each functional relaxes from the last one's structure, and stops once it's predicted to gain under 8 meV more (16 in r²SCAN, after its first step), so distances may be a few hundredths of an Å off its own minimum, or still the last one's. One k-point can split bonds that should be equal, by as much as 6% for a soft centre in a narrow gap, and so a splitting of that size doesn't show a real distortion. A guest's move off its site may be false too. Orbitals are Kohn–Sham ones at the supercell's one k-point, which misses the band edges, and count from that functional's own valence-band top with no correction for the cell's charge, so they aren't transition levels. The nearest atoms needn't all be bonded.", "host_band_edges_on_r²SCAN's_structure_with_the_mean_potentials_aligned": {"r²SCAN": {"valence_band_top_eV": 0.0, "conduction_band_bottom_eV": 5.63}, "HSE06": {"valence_band_top_eV": -0.72, "conduction_band_bottom_eV": 5.9}}, "host_static_permittivity_in_r²SCAN_principal_values": [5.4, 6.1, 6.5], "r²SCAN": {"moments_and_shares": "within VASP's atomic spheres", "nearest_atoms_of_the_replaced_atom_Å": {"O": [1.62], "N": [1.72, 1.72, 1.73]}, "by_charge": {"+3": {"nearest_atoms_Å": {"O": [2.12, 2.46], "N": [2.23, 2.49, 2.64]}, "guest_off_its_site_Å": 2.47, "largest_move_of_a_host_atom_Å": 1.35, "the_cell's_moment_μB": 0, "highest_filled_orbital": {"eV": 0.24, "percent_on_the_guest": 2}, "lowest_empty_orbital": {"eV": 2.05, "percent_on_the_guest": 0}}, "0": {"nearest_atoms_Å": {"O": [2.08], "N": [2.23, 2.23, 2.56, 2.58]}, "guest_off_its_site_Å": 0.97, "largest_move_of_a_host_atom_Å": 0.81, "percent_of_the_trapped_carrier_on_the_guest": 1}, "-1": {"nearest_atoms_Å": {"O": [2.09], "N": [2.16, 2.2, 2.22]}, "guest_off_its_site_Å": 0.42, "largest_move_of_a_host_atom_Å": 0.93, "the_cell's_moment_μB": 0, "highest_filled_orbital": {"eV": 0.34, "percent_on_the_guest": 11}, "lowest_empty_orbital": {"eV": 6.05, "percent_on_the_guest": 29}}}}, "HSE06": {"moments_and_shares": "Hirshfeld's and Voronoi's, in our DFT code", "nearest_atoms_of_the_replaced_atom_Å": {"O": [1.62], "N": [1.72, 1.72, 1.73]}, "by_charge": {"+3": {"nearest_atoms_Å": {"O": [2.1, 2.46], "N": [2.23, 2.49]}, "guest_off_its_site_Å": 2.46, "largest_move_of_a_host_atom_Å": 1.37, "the_cell's_moment_μB": 0, "highest_filled_orbital": {"eV": 0.19, "percent_on_the_guest": 1}, "lowest_empty_orbital": {"eV": 3.34, "percent_on_the_guest": 0}}, "0": {"nearest_atoms_Å": {"O": [2.08], "N": [2.24, 2.25, 2.57, 2.59]}, "guest_off_its_site_Å": 0.98, "largest_move_of_a_host_atom_Å": 0.83, "the_cell's_moment_μB": 1, "moment_on_the_guest_μB": 0.01, "highest_filled_orbital": {"eV": 0.28, "percent_on_the_guest": 1}, "lowest_empty_orbital": {"eV": 2.17, "percent_on_the_guest": 1}}, "-1": {"nearest_atoms_Å": {"O": [2.07], "N": [2.16, 2.18, 2.21]}, "guest_off_its_site_Å": 0.42, "largest_move_of_a_host_atom_Å": 0.9, "the_cell's_moment_μB": 0, "highest_filled_orbital": {"eV": 0.27, "percent_on_the_guest": 2}, "lowest_empty_orbital": {"eV": 7.01, "percent_on_the_guest": 10}}}}, "DD-RSH-CAM": {"moments_and_shares": "Hirshfeld's and Voronoi's, in our DFT code", "nearest_atoms_of_the_replaced_atom_Å": {"O": [1.61], "N": [1.72, 1.72, 1.73]}, "by_charge": {"+3": {"nearest_atoms_Å": {"O": [2.09, 2.5], "N": [2.26, 2.51]}, "guest_off_its_site_Å": 2.49, "largest_move_of_a_host_atom_Å": 1.43, "the_cell's_moment_μB": 0, "highest_filled_orbital": {"eV": 0.18, "percent_on_the_guest": 1}, "lowest_empty_orbital": {"eV": 5.34, "percent_on_the_guest": 0}}, "0": {"nearest_atoms_Å": {"O": [2.07], "N": [2.21, 2.22, 2.57, 2.57]}, "guest_off_its_site_Å": 0.95, "largest_move_of_a_host_atom_Å": 0.84, "the_cell's_moment_μB": 1, "moment_on_the_guest_μB": 0.01, "highest_filled_orbital": {"eV": 0.2, "percent_on_the_guest": 1}, "lowest_empty_orbital": {"eV": 4.26, "percent_on_the_guest": 1}}, "-1": {"nearest_atoms_Å": {"O": [2.06], "N": [2.17, 2.17, 2.21]}, "guest_off_its_site_Å": 0.42, "largest_move_of_a_host_atom_Å": 0.91, "the_cell's_moment_μB": 0, "highest_filled_orbital": {"eV": 0.25, "percent_on_the_guest": 2}, "lowest_empty_orbital": {"eV": 8.59, "percent_on_the_guest": 7}}}}}, "structure": {"host": {"relaxed_in": "r²SCAN", "relaxed_by": "our DFT code", "cell": {"a": 8.885, "b": 5.501, "c": 4.856}, "sites": [["Si", "8b", 0.1768, 0.1507, 0], ["O", "4a", 0, 0.2111, 0.0515], ["N", "8b", 0.2182, 0.1241, 0.6551]], "starting_structure": "a measured one from the Crystallography Open Database"}, "defect_in_r²SCAN": {"supercell_vectors_Å": [[8.885, -5.501, 0.0], [-8.885, -5.501, 0.0], [0.0, -5.501, -9.712]], "the_16_nearest_atoms_from_the_guest_by_charge_Å": {"+3": [["O", -0.37, -0.59, 2.0], ["N", 1.87, -1.21, -0.07], ["O", -0.25, 2.41, -0.43], ["N", -2.2, -1.16, 0.13], ["N", 2.17, 1.5, 0.08], ["O", -0.15, -0.66, -2.65], ["O", -0.18, -2.71, -0.39], ["Si", -1.92, -1.03, 1.88], ["Si", 2.82, -0.01, -0.67], ["N", -2.63, 1.52, 0.14], ["Si", 1.42, -2.68, -0.71], ["Si", 1.31, 2.78, -0.71], ["Si", -3.12, 0.06, -0.65], ["Si", -1.77, -2.67, -0.65], ["N", 2.4, 0.19, -2.34], ["Si", -1.86, 2.83, -0.66]], "0": [["O", -1.49, -0.05, 1.45], ["N", 1.52, -0.9, -1.35], ["N", 1.64, 0.72, 1.33], ["N", 1.35, 1.87, -1.11], ["N", 0.75, -2.13, 1.25], ["O", -0.83, -2.03, -1.47], ["Si", 2.11, 0.5, -1.99], ["Si", 1.94, 2.16, 0.54], ["Si", -2.89, -0.45, 0.8], ["Si", 0.75, -2.21, -1.95], ["N", -2.94, -0.57, -0.95], ["O", -1.06, 2.85, -1.61], ["Si", 1.91, 0.52, 2.96], ["Si", -2.45, -2.05, -1.75], ["Si", 0.49, -2.18, 2.97], ["Si", 0.52, 3.19, -1.89]], "-1": [["O", -1.86, 0.67, 0.67], ["N", 0.86, -0.5, -1.92], ["N", 1.71, 1.07, 0.89], ["N", 0.44, -2.01, 0.83], ["N", 1.22, 2.25, -1.59], ["Si", 1.77, 2.52, 0.06], ["Si", 1.72, 0.79, -2.45], ["Si", -3.14, -0.11, 0.18], ["Si", 0.35, -1.97, -2.45], ["Si", 0.28, -1.96, 2.48], ["Si", 1.77, 0.82, 2.52], ["O", -1.23, -2.12, -2.09], ["N", 0.75, -0.43, 3.19], ["Si", 1.49, -3.05, 0.05], ["N", -3.27, -0.37, -1.54], ["N", -3.18, -1.71, 0.87]]}}}, "notes": {"on all the methods": ["Charges from +3 to −1 were calculated, in a supercell of 80 atoms whose images lie 10.4 Å apart. There, at one mean-value k-point, away from Γ, VASP relaxed 66 defect structures with PBEsol, and then, with r²SCAN, the best at each charge that the defect held. A relaxation stops, often at its first step in the second functional, once it is predicted to gain under 4 meV more in the first or 8 meV in the second (16 after its first step), and that gain is counted. One that runs out of steps may have up to 50 meV left. The size correction (after Kumagai and Oba) uses a static permittivity of 5.4 to 6.5 by axis. Of the structures in PBEsol, 16 began from random distortions, at charges of +3 and −1. Where PBEsol left other forms near the best there, the lowest few were relaxed in r²SCAN too. Last, eight in PBEsol began from the best structure of a nearby charge. That stage found no clearly lower state that is counted. Since the first supercell's size can decide between close structures, one more of them, at a charge of −1, was relaxed in r²SCAN in a larger one too. No clearly lower state came of that.", "The 4f electrons of Gd are held in the core, so any band edge, level or trapping that they would bring is left out.", "At a charge of +3 it has moved so far that it is really an interstitial beside a vacancy.", "This Gd has no valence electron left to give once the defect's charge is −1, so at +3 the further holes are on the host's atoms.", "Only the nearest neighbours are listed, so longer bonds may be left out.", "Every value leaves out spin–orbit coupling, which in r²SCAN hardly changes the host's gap.", "The host was relaxed with its symmetry kept. On a coarser k-mesh that both codes took, VASP's gap with the supercell's PAW files differs from our DFT code's in HSE06 by +0.005 eV (+0.1%), and in DD-RSH-CAM by +0.015 eV (+0.2%).", "DD-RSH-CAM's share of exact exchange comes from the electronic permittivity in r²SCAN, and wasn't made self-consistent. Fitted to the screening in the random-phase approximation on r²SCAN's bands, its inverse range is 1.41 Å⁻¹.", "The search can still miss a lower structure. In 91 settled defects of a random sample, twelve further random starting structures at each charge that they held lowered the least energy at some Fermi level by over 0.1 eV in 11, in r²SCAN's first supercell. The median of those falls was 0.4 eV (17% of the gap), and the largest 1.9 eV. Counting unstable charges too, 27 of 424 states fell by over 0.1 eV. This record's values include no such further random structures.", "To scale any error here, 0.1 eV is 1.5% of this crystal's gap in HSE06. The tests and other runs of ours that the methods' notes cite mostly used earlier builds of the programs."], "on r²SCAN": ["Aligned by the mean electrostatic potential, HSE06's valence-band top lies 0.72 eV below r²SCAN's, and its conduction-band bottom 0.27 eV above r²SCAN's, whose gap is 5.63 eV with the supercell's settings. Unless it is said below, a deep level stays put while those edges move, so its depth changes by that edge's shift.", "With r²SCAN, VASP also relaxed the states that are stable or nearly so in a larger supercell, of 160 atoms whose images lie 13.2 Å apart, and corrected them likewise. That changed their energies by −0.04 eV at +3, −0.03 eV at +2, +0.04 eV at +1, +0.06 eV at 0 with the hole trapped, +0.03 eV at 0 with the hole trapped in another way and −0.13 eV at −1. The results include those changes, while the structures are the first cell's. Any other charge takes the change of the nearest one that was repeated without a trapped carrier. Counting from the valence-band top, the first cell alone gave (+3/0) unsettled at 0.45 eV; (0/−1) at 1.87 eV. A still larger cell might move (0/−1) and the formation energy by up to as much again, either way.", "The level (+3/0) isn't settled, since if the localised hole comes out too deep, it comes out too near the valence band. The crossing (+3/−1) doesn't depend on that, and lies 0.79 eV above the valence-band top. At the level (0/−1) the hole is localised on a single N (one with 1 Gd and 2 Si neighbours). Its energy is taken from the orbital that it empties, in the distorted cell with that orbital filled, since r²SCAN would spread it out, and moves with the valence-band top from r²SCAN to HSE06.", "At a charge of −1, it has 1 O at 2.09 Å and 3 N at 2.16 to 2.22 Å, where Si had 1 O at 1.62 Å and 3 N at 1.72 Å, and lies 0.4 Å off the site, and one O atom has moved 0.9 Å away from the defect's site. At a charge of +3, it has 2 O at 2.12 to 2.46 Å and 2 N at 2.23 to 2.49 Å, where Si had 1 O at 1.62 Å and 3 N at 1.72 Å (of which 2 N are now 3.86 to 4.13 Å away), and lies 2.5 Å off the site, and one N atom has moved 1.4 Å off its site, and two N have formed a bond of 1.25 Å. At a charge of 0 the defect has the localised hole. 77% of its orbital is on one N. The N's 2 bonds to Si, of 1.66 Å, lengthen by 0.08 Å, and its bond to Gd, of 2.22 Å, lengthens by 0.36 Å.", "At a charge of 0 the defect can capture an electron from the conduction-band bottom, which frees 4.93 eV. The atoms then move, by 9.1 amu^½ Å in mass-weighted distance, and give 1.32 eV to phonons, so the emission peaks at 3.61 eV. That relaxation includes its change of +0.05 eV from the first supercell to the larger one in r²SCAN, since that cell changed the two charges' energies unequally. Of the first supercell's 1.27 eV, 0.32 eV is the correction for the cell's size, mostly for the ions' polarisation beyond it. The motion and its forces are only those within the cell. By the forces that set off that motion, the phonons' mean energy is 77 meV. That makes the band 0.75 eV wide at half its height in the cold, and 0.79 eV at 300 K. The two states' parabolas cross 2.5 eV up, which is the classical barrier to capture without light. Any error in HSE06's gap passes into these energies. Stiff modes rule the phonons' mean energy, and far softer ones the atoms' motion, so that Huang–Rhys factor can't be trusted. This isn't the light of a transition within Gd's own d or f shells, which wasn't calculated. The electron is taken from its band's edge, though by this method it first traps itself in this crystal, by perhaps 0.17 eV, which would lower the zero-phonon line by as much. In our tests of an earlier version of this method in GaN, emission peaks were 0.15 to 0.9 eV too low, or 4 to 26% of its gap.", "By this method a hole also traps itself in the perfect crystal, by 0.26 eV, so no more than the rest of its depth binds it to the defect.", "These numbers aren't settled, and are only for information. Counted from the valence-band top, the runs put the level (+3/0) at 0.49 eV.", "N₂ and O₂ are taken as no richer than at 1000 K and 1 bar, and all else is at 0 K.", "The supercell's shape and volume were held, and the strain around this Gd reaches its images, so the formation energies may be too high or too low.", "The size correction reaches 2.3 eV in the first supercell, so the energy at a charge of +3 is less sure. HSE06 often makes so wide a gap too narrow, by a few tenths of an eV or, in the widest, by over 2 eV, so levels may lie further from one edge or both than is given, and one just inside the true gap may be missed. The edges' error also passes into the formation energies of charged states, and of those with a shallow or localised carrier.", "The chemical potentials rest on energies at 0 K in r²SCAN, by our DFT code, of the elements, the host and any competing phases, each relaxed within its symmetry and searched for lower magnetic states in small cells. Those phases were picked from lists of known and predicted crystals by earlier calculations and learned potentials' estimates, so one may have been missed. Unmeasured cells that seem to be only the host with a little of the guest weren't counted.", "In our DFT code's runs too the 4f electrons of Gd were held in the core, which can put a potential that is counted from the metal some tenths of an eV off.", "Between the charges +3 and −1 this Gd's Bader charge changes by only 0.08 e, so the carriers that make that difference probably lie mostly on the host's atoms."], "on HSE06": ["Our DFT code then relaxed the perfect cell and eight of the defect's structures in HSE06, on the same lattice. The perfect cell's atoms hardly moved. The valence-band top and the gap of 6.60 eV are HSE06's by our DFT code for the crystal's own cell, whose atoms were relaxed likewise, but on a k-mesh and with its symmetry kept. That narrowed the gap by 0.02 eV.", "At each structure's end our DFT code searched for a lower electronic state, with the net spin free. The atoms were held in that search, so it can miss a state that is lower only once they have moved. For the states that count it found none more than 0.03 eV lower.", "At a charge of +2 the defect was also relaxed from the structure and spin that it has in DD-RSH-CAM, which gave the state that counts, whose gain on relaxing is from there.", "With r²SCAN, VASP also relaxed the states that are stable or nearly so in a larger supercell, of 160 atoms whose images lie 13.2 Å apart, and corrected them likewise. That changed their energies by −0.04 eV at +3, −0.03 eV at +2, +0.04 eV at +1, +0.06 eV at 0 and −0.13 eV at −1. HSE06 wasn't run in that cell, and its energies at those charges are given the same changes. A still larger cell might move a level by up to as much again, either way. Any other charge takes the change of the nearest one that was repeated without a trapped carrier. Where its own hole is spread and not trapped, that state takes the change of the one without it.", "As the Fermi level rises through the gap, the defect's charge goes from +3 to 0, then −1. (+3/0) lies 0.71 eV above the valence-band top and 5.88 eV below the conduction-band bottom. It takes more than one electron at once (negative U), and there the charge +2 lies 0.44 eV higher and +1 lies 0.35 eV higher. (0/−1) lies 1.06 eV above the valence-band top and 5.53 eV below the conduction-band bottom.", "Counting from the valence-band top, the study from r²SCAN's energies, in HSE06's gap of 6.62 eV on r²SCAN's structure, has (+3/0) unsettled at 0.49 eV; (0/−1) at 1.68 eV. That study's energy at a charge of 0 isn't plain r²SCAN's, whose self-interaction tends to spread a carrier. The trapped hole's energy is taken from its orbital, as calculated in the same structure without that carrier.", "At a charge of −1, it has 1 O at 2.07 Å and 3 N at 2.16 to 2.21 Å, where Si had 1 O at 1.62 Å and 3 N at 1.72 Å, and lies 0.4 Å off the site, and one O atom has moved 0.9 Å away from the defect's site. At a charge of 0, with one unpaired electron and 74% of the atoms' spin on one N, it has 1 O at 2.08 Å and 3 N at 2.24 to 2.57 Å, where Si had 1 O at 1.62 Å and 3 N at 1.72 Å (of which 1 N is now 2.59 Å away), and lies 1.0 Å off the site, and one O atom has moved 0.8 Å away from the defect's site. At a charge of +3, it has 2 O at 2.10 to 2.46 Å and 2 N at 2.23 to 2.49 Å, where Si had 1 O at 1.62 Å and 3 N at 1.72 Å (of which 2 N are now 3.88 to 4.14 Å away), and lies 2.5 Å off the site, and one N atom has moved 1.4 Å off its site, and two N have formed a bond of 1.24 Å.", "At a charge of +1 it can rearrange, but the best such structure that was found misses being stable by 0.35 eV where it comes nearest: it has 3 N at 2.26 to 2.60 Å and 3 O at 2.39 to 2.63 Å, where Si had 1 O at 1.62 Å and 3 N at 1.72 Å (of which 1 O is now 3.87 Å away and 1 N is now 3.36 Å away), and lies 2.7 Å off the site, and one O atom has moved 0.9 Å off its site, and one N and one O have formed a bond of 1.47 Å.", "The defect's own relaxation in HSE06 gained 0.02 eV at +3, 0.13 eV at +2, 0.01 eV at +1, 0.02 eV at 0 and 0.02 eV at −1. With self-interaction taken out, the study in r²SCAN traps a hole 1.68 eV from the valence-band top, at a charge of 0. Methods can differ by half an eV or more on such a carrier, even on one structure.", "At a charge of 0 the defect can capture an electron from the conduction-band bottom, which frees 5.53 eV. The atoms then move, by 9.1 amu^½ Å in mass-weighted distance, and give 1.51 eV to phonons, so the emission peaks at 4.03 eV. That relaxation includes its change of +0.05 eV from the first supercell to the larger one in r²SCAN, since that cell changed the two charges' energies unequally. Of the first supercell's 1.46 eV, 0.32 eV is the correction for the cell's size, mostly for the ions' polarisation beyond it. The motion and its forces are only those within the cell. By the forces that set off that motion, the phonons' mean energy is 78 meV. That makes the band 0.81 eV wide at half its height in the cold, and 0.85 eV at 300 K. The two states' parabolas cross 2.7 eV up, which is the classical barrier to capture without light. Any error in HSE06's gap passes into these energies. Stiff modes rule the phonons' mean energy, and far softer ones the atoms' motion, so that Huang–Rhys factor can't be trusted. This isn't the light of a transition within Gd's own d or f shells, which wasn't calculated. This hybrid's light, as it's calculated here, wasn't checked against measurement.", "HSE06 often makes so wide a gap too narrow, by a few tenths of an eV or, in the widest, by over 2 eV, so levels may lie further from one edge or both than is given, and one just inside the true gap may be missed.", "The search can miss holes that are trapped on separate anions, and the hybrid was given a further start for them only where its notes say so, on one choice of atoms. So a state with several holes may lie lower than any here, by some tenths of an eV or more, which would move or add levels on the valence band's side."], "on DD-RSH-CAM": ["Our DFT code then relaxed the perfect cell and eight of the defect's structures in DD-RSH-CAM, on the same lattice. The perfect cell's atoms moved by up to 0.09 Å, which gained 0.27 eV, and the defect's structures were given the same moves beforehand. The valence-band top and the gap of 8.13 eV are DD-RSH-CAM's by our DFT code for the crystal's own cell, whose atoms were relaxed likewise, but on a k-mesh and with its symmetry kept. That narrowed the gap by 0.09 eV. DD-RSH-CAM's share of exact exchange falls from 100% at short range to 31% at long range, which is the inverse of the crystal's electronic permittivity, and is half way between at 0.3 Å.", "At each structure's end our DFT code searched for a lower electronic state, with the net spin free. The atoms were held in that search, so it can miss a state that is lower only once they have moved. For the states that count it found none more than 0.03 eV lower.", "At a charge of +1 the defect was also relaxed from the structure and spin that it has in HSE06, which gave no clearly lower state that it holds tightly.", "With r²SCAN, VASP also relaxed the states that are stable or nearly so in a larger supercell, of 160 atoms whose images lie 13.2 Å apart, and corrected them likewise. That changed their energies by −0.04 eV at +3, −0.03 eV at +2, +0.04 eV at +1, +0.06 eV at 0 and −0.13 eV at −1. DD-RSH-CAM wasn't run in that cell, and its energies at those charges are given the same changes. A still larger cell might move a level by up to as much again, either way. Any other charge takes the change of the nearest one that was repeated without a trapped carrier. Where its own hole is spread and not trapped, that state takes the change of the one without it.", "As the Fermi level rises through the gap, the defect's charge goes from +3 to 0, then −1. (+3/0) lies 1.62 eV above the valence-band top and 6.51 eV below the conduction-band bottom. It takes more than one electron at once (negative U), and there the charge +2 lies 0.36 eV higher and +1 lies 0.31 eV higher. (0/−1) lies 2.18 eV above the valence-band top and 5.95 eV below the conduction-band bottom.", "Counting from the valence-band top, the study from r²SCAN's energies, in HSE06's gap of 6.6 eV, has (+3/0) unsettled at 0.49 eV; (0/−1) at 1.68 eV. That puts (0/−1) 4.93 eV below HSE06's conduction-band bottom. That study's energy at a charge of 0 isn't plain r²SCAN's, whose self-interaction tends to spread a carrier. The trapped hole's energy is taken from its orbital, as calculated in the same structure without that carrier.", "At a charge of −1, it has 1 O at 2.06 Å and 3 N at 2.17 to 2.21 Å, where Si had 1 O at 1.61 Å and 3 N at 1.72 Å, and lies 0.4 Å off the site, and one O atom has moved 0.9 Å away from the defect's site. At a charge of 0, with one unpaired electron and 78% of the atoms' spin on one N, it has 1 O at 2.07 Å and 2 N at 2.22 Å, where Si had 1 O at 1.61 Å and 3 N at 1.72 Å (of which 1 N is now 2.57 Å away), and lies 1.0 Å off the site, and one O atom has moved 0.8 Å away from the defect's site. At a charge of +3, it has 2 O at 2.09 to 2.50 Å and 2 N at 2.26 to 2.51 Å, where Si had 1 O at 1.61 Å and 3 N at 1.72 Å (of which 2 N are now 3.93 to 4.19 Å away), and lies 2.5 Å off the site, and one N atom has moved 1.4 Å off its site, and two N have formed a bond of 1.23 Å.", "The defect's own relaxation in DD-RSH-CAM gained 0.12 eV at +3, 0.62 eV at +2, 0.37 eV at +1, 0.13 eV at 0 and 0.06 eV at −1. With self-interaction taken out, the study in r²SCAN traps a hole 1.68 eV from the valence-band top, at a charge of 0. Methods can differ by half an eV or more on such a carrier, even on one structure.", "At a charge of 0 the defect can capture an electron from the conduction-band bottom, which frees 5.95 eV. The atoms then move, by 8.2 amu^½ Å in mass-weighted distance, and give 1.54 eV to phonons, so the emission peaks at 4.41 eV. That relaxation includes its change of +0.05 eV from the first supercell to the larger one in r²SCAN, since that cell changed the two charges' energies unequally. Of the first supercell's 1.49 eV, 0.31 eV is the correction for the cell's size, mostly for the ions' polarisation beyond it. The motion and its forces are only those within the cell. By the forces that set off that motion, the phonons' mean energy is 82 meV. That makes the band 0.84 eV wide at half its height in the cold, and 0.87 eV at 300 K. The two states' parabolas cross 3.2 eV up, which is the classical barrier to capture without light. Any error in DD-RSH-CAM's gap passes into these energies. Stiff modes rule the phonons' mean energy, and far softer ones the atoms' motion, so that Huang–Rhys factor can't be trusted. This isn't the light of a transition within Gd's own d or f shells, which wasn't calculated. This hybrid's light, as it's calculated here, wasn't checked against measurement.", "In our tests on oxides of Zn, Cd or main-group metals, DD-RSH-CAM's gap was usually wider than the measured one, in nine of them by 0.7 eV on average. So this gap may be too wide, and levels may lie nearer one edge or both than is given.", "The search can miss holes that are trapped on separate anions, and the hybrid was given a further start for them only where its notes say so, on one choice of atoms. So a state with several holes may lie lower than any here, by some tenths of an eV or more, which would move or add levels on the valence band's side."]}, "run_times": ["HSE06 single point, with a search for lower states, in our DFT code (80 atoms): 199 s on 8 vCPUs (AMD EPYC).", "HSE06 relaxation, with a search for lower states, in our DFT code (80 atoms): 94 s on 8 vCPUs (AMD EPYC).", "HSE06 band edges of the host in our DFT code (10 atoms): 11 s on 16 vCPUs (AMD EPYC).", "HSE06 relaxation of the host's own cell in our DFT code (10 atoms): 100 s on 8 vCPUs (Intel Xeon).", "HSE06 band edges of the host in our DFT code (10 atoms): 27 s on 8 vCPUs (Intel Xeon).", "HSE06 relaxation, with a search for lower states, in our DFT code, 8 runs (80 atoms): 14 to 27 s each on one H200.", "DD-RSH-CAM single point, with a search for lower states, in our DFT code (80 atoms): 254 s on 8 vCPUs (AMD EPYC).", "DD-RSH-CAM relaxation, with a search for lower states, in our DFT code (80 atoms): 207 s on 8 vCPUs (AMD EPYC).", "DD-RSH-CAM band edges of the host in our DFT code (10 atoms): 16 s on 16 vCPUs (AMD EPYC).", "DD-RSH-CAM relaxation of the host's own cell in our DFT code (10 atoms): 52 s on 8 vCPUs (AMD EPYC).", "DD-RSH-CAM band edges of the host in our DFT code (10 atoms): 79 s on 8 vCPUs (Intel Xeon).", "DD-RSH-CAM relaxation, with a search for lower states, in our DFT code, 9 runs (80 atoms): 21 to 54 s each on one H200.", "HSE06 single point, with a search for lower states, in our DFT code (80 atoms): 10 s on one H200.", "DD-RSH-CAM single point, with a search for lower states, in our DFT code (80 atoms): 11 s on one H200.", "HSE06 single point of a reference in our DFT code, 2 runs (2 atoms): 11 to 27 s each on 8 vCPUs (AMD EPYC).", "r²SCAN single point, with a search for lower states, in our DFT code, 4 runs (80 atoms): 36 to 53 s each on 8 vCPUs (AMD EPYC).", "r²SCAN single point of a reference in our DFT code, 2 runs (2 atoms): 3 to 6 s each on 8 vCPUs (AMD EPYC)."]}